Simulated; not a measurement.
{"material": "amorphous SiO₂/largely crystalline HfO₂ with an oxide layer of Hg", "family": "dipole layers between amorphous silica and largely crystalline hafnia", "design": {"dopant": "Hg", "codopant": null, "share": 50}, "added_cations_1e14_per_cm2": {"Hg": 7.26}, "method": "Learned potentials made this structure. NEP89 quenched the two films, and PET-MAD relaxed them, and then, with every mass set to 25 u, melted the middle of the stack at 5000 K, held it at 3200 K for 4.5 ps, cooled it to 1400 K in 9 ps and then to 100 K, and relaxed it. r²SCAN at 500 eV (PAW, Γ point, dipole correction) then relaxed it for up to 12 steps, towards 0.12 eV/Å. Atoms tagged 0 stayed where the potentials put them, and those tagged 2 moved as one body. The undoped stacks' and crystalline oxides' values were calculated beforehand in the DFT code, with the same PAW files. A threshold shift is the vacuum step of a blank, which is the same stack with a layer of HfO₂, less this stack's.", "check_against_measurements": "This method missed its check: for six elements, differences between mean shifts were 0.32 V off, where 0.25 was allowed and predicting no change gives 0.44. That supports a large change's direction, and not its size. The other quantities are unchecked. No measured shift was compared for Hg.", "limits": "There is no silicon channel, gate metal or fixed charge, and the layer was put at the interface by hand. The potentials have no explicit long-range electrostatics. PET-MAD's energies favour large dipoles more than r²SCAN's do, so it probably exaggerates differences between layers. The slab's free faces can set its gap. The melt's height is fixed by an assumed volume for each oxide, which the added thickness mostly repeats.", "note": "This is one small glass. Its step scatters from glass to glass by 0.6 to 1.2 V, depending on the layer, so only the mean of many is a prediction. A state's shares are as the DFT code divides it among the atoms, and another division would give other shares.", "zero_of_the_shifts": "The blank only adds HfO₂ to HfO₂, which should shift nothing, yet its vacuum step lies 0.26 ± 0.05 V from that of the stack with no layer, for an unknown cause. So the zero of these shifts is unsure by about that much, and those from the blank were mostly more negative than the measured ones.", "r2SCAN": {"vacuum_step_hafnia_less_silica_eV": -0.345, "slab_gap_eV": 2.117, "highest_filled_state_shares": {"O": 0.95, "Si": 0.0, "Hf": 0.04, "Hg": 0.01}, "lowest_empty_state_shares": {"O": 0.51, "Si": 0.02, "Hf": 0.02, "Hg": 0.45}, "threshold_shift_V": -1.479, "largest_force_left_eV_per_angstrom": 0.092, "dopants": {"Hg": {"effective_coordination_number": 2.17, "oxygen_bond_angstrom": 2.036, "share_of_its_oxygens_on_Si": 0.43, "share_of_its_oxygens_on_Hf": 0.43}}, "Si_O_Si_bridges": 45, "oxygens_on_one_Si": 6, "O_O_bonds": 0}, "structure_from_the_learned_potentials": {"cell_angstrom": [10.5, 10.5, 29.0], "elements": "O Si O O O O O O Si Si O O O Si O O O Si O O Si O O O Si Si O Si Si Si Si O O O O O O Si Si O Si O Si O O O O O Si Si O O O Si O O O Si O O Si O Si O O Si Si O O O O O Hf O O O Hf O O O O O O O O O Hf O Hf O O O O O O O Hf O O O O O Hf O Hf O O O Hf O Hf Hf Hf O O O Hf O Hf Hf O O O Hf Hf O Hf O Hf O O Hf O O O Hf O Hf Hf Hf O Hf O O O Hg O O O Hg Hg Hg Hg O O Hg O Hg Hg O", "tags": "1100001100011111010100011011000110001000100101011100010010010101011010002121112222112222121221221112211112122222121211112112212221221111121221111111111111111111", "positions_angstrom": [[0.827, 5.962, 10.711], [1.65, 1.968, 9.598], [7.84, 9.416, 5.644], [8.157, 5.403, 7.433], [1.144, 0.239, 5.891], [3.814, 4.537, 5.631], [6.934, 9.012, 10.481], [6.995, 0.884, 9.502], [5.002, 1.686, 6.166], [2.759, 5.348, 6.594], [5.724, 2.92, 5.421], [4.201, 1.639, 12.122], [4.717, 10.325, 10.09], [4.452, 0.094, 11.686], [6.85, 5.597, 12.06], [4.554, 6.953, 12.147], [7.448, 3.324, 8.942], [0.046, 7.359, 11.092], [1.737, 1.59, 8.013], [3.134, 9.8, 12.128], [8.158, 5.497, 5.806], [0.932, 2.723, 5.693], [3.029, 6.828, 6.012], [9.22, 4.868, 9.883], [7.915, 6.598, 12.774], [9.995, 9.21, 8.696], [9.805, 8.258, 9.984], [0.036, 4.473, 10.767], [6.322, 9.556, 6.21], [4.019, 7.942, 6.628], [8.679, 4.283, 8.484], [5.308, 5.685, 9.963], [9.358, 6.871, 12.092], [1.177, 5.092, 6.493], [6.14, 9.698, 7.828], [0.122, 8.522, 5.648], [1.543, 0.556, 10.464], [4.744, 5.787, 8.49], [5.435, 4.437, 5.875], [9.903, 0.354, 8.746], [5.258, 5.653, 11.591], [5.652, 0.36, 5.55], [0.051, 3.935, 6.271], [4.39, 4.3, 11.988], [9.838, 3.474, 7.665], [5.467, 2.848, 10.211], [8.956, 8.503, 7.684], [1.072, 8.481, 11.702], [1.574, 10.064, 11.771], [6.298, 2.26, 9.002], [4.578, 7.365, 8.065], [5.369, 8.294, 5.796], [9.338, 4.465, 5.317], [7.096, 9.403, 12.099], [8.583, 6.984, 5.406], [2.973, 9.179, 6.538], [0.518, 3.067, 10.042], [1.333, 9.26, 6.495], [5.412, 1.902, 7.712], [2.948, 2.78, 10.141], [9.041, 8.372, 6.062], [5.68, 10.051, 12.569], [1.845, 1.586, 6.393], [8.311, 10.415, 12.39], [5.596, 4.886, 7.437], [4.192, 2.927, 11.142], [6.171, 9.981, 9.408], [3.397, 1.702, 5.984], [0.779, 0.32, 12.953], [3.217, 5.222, 8.177], [0.969, 8.95, 8.051], [6.674, 5.241, 5.176], [6.472, 7.748, 23.397], [1.617, 0.72, 18.04], [10.428, 6.01, 23.771], [1.595, 3.943, 17.932], [8.037, 9.734, 18.442], [9.379, 2.448, 20.085], [2.37, 9.506, 23.818], [5.175, 9.497, 23.767], [2.689, 4.251, 21.994], [10.469, 4.262, 21.807], [3.94, 9.506, 20.197], [3.408, 2.174, 16.037], [2.371, 6.0, 23.812], [7.944, 0.752, 22.006], [6.47, 0.749, 23.394], [7.616, 9.502, 23.824], [0.483, 4.244, 19.562], [10.475, 0.753, 21.81], [6.94, 1.081, 18.678], [10.421, 2.513, 23.761], [2.694, 0.751, 22.003], [7.26, 8.069, 13.006], [5.225, 7.743, 21.809], [7.947, 7.756, 22.013], [2.665, 9.484, 18.476], [4.359, 3.866, 17.951], [7.526, 9.299, 16.541], [5.218, 4.248, 21.801], [2.364, 2.505, 23.813], [4.278, 2.455, 20.09], [5.294, 0.573, 19.699], [9.266, 9.536, 20.102], [2.838, 2.481, 18.266], [10.477, 7.767, 21.818], [10.122, 7.871, 15.341], [7.941, 4.257, 22.001], [3.809, 6.0, 22.284], [7.612, 2.502, 23.812], [9.059, 6.006, 22.297], [1.221, 4.254, 23.391], [8.344, 7.618, 16.074], [5.224, 0.744, 21.806], [4.0, 8.034, 18.025], [5.174, 5.993, 23.763], [4.994, 7.689, 19.647], [9.428, 0.746, 18.069], [0.134, 7.706, 19.636], [8.043, 5.682, 18.642], [5.17, 2.501, 23.76], [7.423, 6.014, 16.777], [4.123, 0.568, 18.142], [1.227, 7.756, 23.401], [1.221, 0.755, 23.395], [6.406, 9.238, 19.505], [3.81, 9.501, 22.289], [7.617, 5.999, 23.822], [9.054, 2.506, 22.287], [3.969, 5.97, 20.201], [10.426, 9.514, 23.782], [3.805, 2.502, 22.283], [7.044, 3.848, 19.075], [8.947, 7.689, 18.111], [7.496, 2.644, 16.278], [8.364, 2.501, 18.303], [8.18, 6.098, 14.301], [6.467, 4.25, 23.389], [0.29, 0.765, 19.675], [9.063, 9.506, 22.301], [2.695, 7.754, 22.006], [5.154, 4.402, 19.633], [1.502, 2.438, 19.948], [9.225, 6.095, 20.197], [1.305, 9.463, 19.982], [7.842, 4.29, 15.164], [6.319, 6.224, 19.412], [2.433, 5.605, 14.938], [10.32, 4.108, 12.328], [1.778, 6.669, 16.545], [0.146, 9.444, 14.286], [3.16, 0.263, 15.428], [5.425, 2.462, 16.192], [1.205, 6.063, 19.721], [1.228, 8.105, 17.896], [9.194, 0.606, 10.681], [2.716, 8.835, 15.162], [1.097, 4.864, 13.698], [3.685, 7.736, 13.769], [9.447, 4.257, 18.098]]}, "structure_after_r2SCAN": {"cell_angstrom": [10.5, 10.5, 29.0], "elements": "O Si O O O O O O Si Si O O O Si O O O Si O O Si O O O Si Si O Si Si Si Si O O O O O O Si Si O Si O Si O O O O O Si Si O O O Si O O O Si O O Si O Si O O Si Si O O O O O Hf O O O Hf O O O O O O O O O Hf O Hf O O O O O O O Hf O O O O O Hf O Hf O O O Hf O Hf Hf Hf O O O Hf O Hf Hf O O O Hf Hf O Hf O Hf O O Hf O O O Hf O Hf Hf Hf O Hf O O O Hg O O O Hg Hg Hg Hg O O Hg O Hg Hg O", "tags": "1100001100011111010100011011000110001000100101011100010010010101011010002121112222112222121221221112211112122222121211112112212221221111121221111111111111111111", "positions_angstrom": [[0.833, 5.922, 10.692], [1.647, 1.935, 9.606], [7.84, 9.416, 5.644], [8.157, 5.403, 7.433], [1.144, 0.239, 5.891], [3.814, 4.537, 5.631], [6.91, 8.966, 10.47], [6.976, 0.869, 9.518], [5.002, 1.686, 6.166], [2.759, 5.348, 6.594], [5.724, 2.92, 5.421], [4.269, 1.609, 12.133], [4.702, 10.296, 10.108], [4.442, 0.05, 11.714], [6.857, 5.549, 11.976], [4.587, 6.89, 12.275], [7.448, 3.324, 8.942], [0.052, 7.319, 11.076], [1.737, 1.59, 8.013], [3.095, 9.816, 12.168], [8.158, 5.497, 5.806], [0.932, 2.723, 5.693], [3.029, 6.828, 6.012], [9.221, 4.872, 9.869], [7.928, 6.496, 12.757], [9.995, 9.21, 8.696], [9.814, 8.243, 9.977], [0.028, 4.446, 10.746], [6.322, 9.556, 6.21], [4.019, 7.942, 6.628], [8.679, 4.283, 8.484], [5.247, 5.704, 9.979], [9.364, 6.831, 12.074], [1.177, 5.092, 6.493], [6.14, 9.698, 7.828], [0.122, 8.522, 5.648], [1.539, 0.512, 10.444], [4.744, 5.787, 8.49], [5.435, 4.437, 5.875], [9.903, 0.354, 8.746], [5.251, 5.623, 11.605], [5.652, 0.36, 5.55], [0.051, 3.935, 6.271], [4.389, 4.266, 11.994], [9.838, 3.474, 7.665], [5.454, 2.853, 10.188], [8.956, 8.503, 7.684], [1.102, 8.424, 11.664], [1.544, 10.019, 11.757], [6.302, 2.253, 9.003], [4.578, 7.365, 8.065], [5.369, 8.294, 5.796], [9.338, 4.465, 5.317], [7.064, 9.308, 12.102], [8.583, 6.984, 5.406], [2.973, 9.179, 6.538], [0.52, 3.05, 10.017], [1.333, 9.26, 6.495], [5.412, 1.902, 7.712], [2.942, 2.727, 10.178], [9.041, 8.372, 6.062], [5.646, 9.937, 12.578], [1.845, 1.586, 6.393], [8.253, 10.357, 12.375], [5.596, 4.886, 7.437], [4.203, 2.893, 11.152], [6.155, 9.962, 9.418], [3.397, 1.702, 5.984], [0.644, 0.252, 12.866], [3.217, 5.222, 8.177], [0.969, 8.95, 8.051], [6.674, 5.241, 5.176], [5.724, 7.487, 23.286], [0.884, 0.488, 17.927], [9.68, 5.748, 23.66], [0.871, 3.7, 17.843], [7.304, 9.511, 18.35], [8.64, 2.211, 19.97], [1.622, 9.245, 23.707], [4.427, 9.236, 23.656], [1.94, 3.989, 21.883], [9.721, 4.0, 21.696], [3.196, 9.26, 20.082], [2.759, 1.986, 15.922], [1.622, 5.739, 23.701], [7.196, 0.49, 21.895], [5.722, 0.488, 23.283], [6.868, 9.241, 23.713], [-0.274, 3.995, 19.463], [9.727, 0.491, 21.699], [6.21, 0.848, 18.585], [9.672, 2.252, 23.65], [1.946, 0.49, 21.892], [7.268, 7.973, 13.003], [4.477, 7.481, 21.698], [7.199, 7.494, 21.902], [1.93, 9.269, 18.391], [3.643, 3.619, 17.854], [6.883, 9.061, 16.429], [4.47, 3.986, 21.69], [1.616, 2.244, 23.702], [3.537, 2.202, 19.972], [4.558, 0.322, 19.588], [8.519, 9.287, 19.997], [2.112, 2.241, 18.188], [9.729, 7.506, 21.707], [9.617, 7.972, 15.254], [7.193, 3.996, 21.89], [3.06, 5.738, 22.173], [6.863, 2.241, 23.701], [8.311, 5.744, 22.186], [0.473, 3.993, 23.28], [7.886, 7.488, 15.996], [4.476, 0.483, 21.695], [3.266, 7.815, 17.906], [4.425, 5.732, 23.652], [4.261, 7.436, 19.526], [8.698, 0.513, 17.967], [-0.588, 7.452, 19.547], [7.325, 5.451, 18.452], [4.421, 2.239, 23.649], [6.873, 5.847, 16.541], [3.398, 0.326, 18.024], [0.478, 7.494, 23.29], [0.473, 0.493, 23.284], [5.661, 8.994, 19.376], [3.062, 9.24, 22.178], [6.868, 5.737, 23.711], [8.306, 2.245, 22.176], [3.259, 5.719, 20.086], [9.678, 9.252, 23.67], [3.057, 2.24, 22.172], [6.338, 3.634, 18.954], [8.315, 7.477, 18.012], [6.822, 2.517, 16.148], [7.631, 2.264, 18.188], [8.152, 5.871, 14.236], [5.718, 3.988, 23.278], [-0.453, 0.528, 19.575], [8.315, 9.244, 22.19], [1.947, 7.492, 21.895], [4.45, 4.162, 19.524], [0.765, 2.189, 19.857], [8.459, 5.833, 20.055], [0.558, 9.231, 19.875], [7.461, 4.115, 15.067], [5.553, 5.993, 19.112], [2.259, 5.476, 14.999], [10.25, 4.054, 12.28], [1.367, 6.502, 16.508], [-0.206, 9.43, 14.152], [2.641, 0.055, 15.372], [4.763, 2.367, 16.073], [0.461, 5.805, 19.66], [0.548, 7.832, 17.814], [9.182, 0.56, 10.696], [2.272, 8.626, 15.012], [0.975, 4.777, 13.7], [3.466, 7.6, 13.776], [8.73, 4.001, 17.955]]}, "run_times": ["melt and quench of 2 cells with the learned potential PET-MAD, 64 runs (160 atoms): 2,447 to 7,797 s each on 4 vCPUs (AMD EPYC, Intel Xeon).", "r²SCAN relaxation, 121 runs (160 atoms): 114 to 1,939 s each on 16 vCPUs (AMD EPYC, Intel Xeon).", "HSE06 single point, 3 runs (160 atoms): 553 to 1,151 s each on 16 vCPUs (AMD EPYC, Intel Xeon)."]}